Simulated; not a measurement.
{"formula": "Cu2AlCrO4", "space_group": "P-3m1", "property": "effective masses", "method": {"name": "r²SCAN+U without spin–orbit coupling or phonons, as the bare bands' conductivity masses, averaged over each edge's carriers at 300 K", "program": "Our DFT code and BoltzTraP2 26.3.1"}, "notes": ["A carrier's mass is the harmonic mean over directions.", "The distance to the next band is the least at one k-point, among the states within 0.1 eV of the edge.", "The masses are averaged over magnetic domains.", "The moments are held in their order, which a real crystal may have lost at 300 K. Another order, even of nearly the same energy, can halve or double a heavy mass.", "The magnetic cell is 4 times as large as the crystal's primitive cell. That folds the bands, so the next band can be the same one, brought from another wavevector.", "These masses can depend strongly on the U, and with the same U two codes differed by a quarter in one of our tests. Real carriers in such a crystal may hop as small polarons, which are left out.", "The remaining notes are on the crystal's structure and ground state.", "r²SCAN binds monovalent Cu in oxides too weakly against divalent Cu and the metal, by about 0.1 eV for each Cu atom in our test against measurement. So it makes Cu₂O unstable against CuO and Cu, though the real one is stable.", "In our tests on oxides, the gap in r²SCAN with a U missed measured ones by 0.5 eV on average, and was about as often too wide as too narrow.", "r²SCAN+U can choose the wrong magnetic order, or give one to a crystal that really has none."], "caution": "Some of these results are doubtful; see the notes after them.", "structure": {"cell": {"a": 2.9, "c": 11.388}, "sites": [["Cu", "2d", "1/3", "2/3", 0.2467], ["Al", "1a", 0, 0, 0], ["Cr", "1b", 0, 0, 0.5], ["O", "2d", "1/3", "2/3", 0.0833], ["O", "2d", "1/3", "2/3", 0.4082]], "relaxed_in": "r²SCAN+U (U = 1 eV on Cr)", "starting_structure": "a calculated one from the Open Quantum Materials Database"}, "values": {"electron_mass_mₑ": 1.5, "electron_masses_by_direction_mₑ": {"in the ab plane": 2.2, "along c": 0.95}, "electron_density_of_states_mass_mₑ": 2.1, "effective_density_of_conduction_states_at_300_K_per_cm3": 7.6e+19, "distance_to_the_next_conduction_band_of_its_spin_eV": 0.06, "hole_mass_mₑ": 4.3, "hole_masses_by_direction_mₑ": {"in the ab plane": 3.1, "along c": 24}, "hole_density_of_states_mass_mₑ": 10, "effective_density_of_valence_states_at_300_K_per_cm3": 8.2e+20, "distance_to_the_next_valence_band_of_its_spin_eV": 0.0}, "ground_state": {"method": "r²SCAN+U", "program": "our DFT code", "energy_above_hull_meV_per_atom": 9, "magnetic_order": "antiferromagnetic"}, "repeats": [{"of": "a calculation of effective masses", "report": ["Carrier masses, on the structure that our DFT code relaxed, by BoltzTraP2 on VASP's bands in r²SCAN+U without spin–orbit coupling, whose gap is 2.31 eV. They are averaged over the carriers in all of a band edge's valleys at 300 K, with one relaxation time, and over magnetic domains.", "Electrons: 1.96 mₑ in the ab plane and 0.49 along c, with a harmonic mean of 0.99. Their density-of-states mass, with all bands and valleys, is 1.23 mₑ. At the edge's own wavevector, the next band of its spin lies 0.31 eV higher. Among the states within 0.1 eV of the edge, that vertical distance falls to about 0.24 eV.", "Holes: 3.07 mₑ in the ab plane and 22.7 along c, with a harmonic mean of 4.32. Their density-of-states mass, with all bands and valleys, is 10.1 mₑ. At the edge's own wavevector, the next band of its spin lies 0.06 eV lower. Among the states within 0.1 eV of the edge, that vertical distance falls to zero.", "The magnetic cell is 4 times as large as the crystal's primitive cell. That folds the bands, so the next band can be the same one, brought from another wavevector.", "Each run chooses its own uniform k-mesh, which here has 168 points, so part of any difference from another run may be the mesh's.", "These masses can depend strongly on the U, and with the same U two codes differed by a quarter in one of our tests. Real carriers in such a crystal may hop as small polarons, which are left out."], "run_times": {"this_calculation": ["Our DFT code, r²SCAN+U single point, 2 runs (32 atoms, spin-polarised): 9 s (35 k-points) and 26 s (120 k-points) on 16 vCPUs (AMD EPYC).", "BoltzTraP2, band interpolation and Boltzmann transport (32 atoms, 20 bands, 815 irreducible k-points): 42 s on 4 vCPUs (AMD EPYC)."]}}], "notes_on_the_results": {"notes": ["The remaining notes are on the crystal's structure and ground state.", "A non-collinear magnetic order, of which none was calculated, is likely to be lower.", "In its magnetic order, a distortion strains the crystal by up to 0.2% and shifts atoms by up to 0.02 Å, which is averaged out in the structure that is given."], "on_the_method": {"known_error": "We have no test on magnets or on bands as narrow as its holes', whose masses depend strongly on the functional and the U, and whose real carriers often hop as small polarons."}}, "run_times": {"this_property": ["Our DFT code, r²SCAN+U single point with band energies, 8 runs (32 atoms, 192 k-points, spin-polarised): from 45 s (bands at 49 k-points) to 2.1 min (bands at 160 k-points) on 16 vCPUs (AMD EPYC), summing to 12 min.", "BoltzTraP2, band interpolation and Boltzmann transport (32 atoms, 20 bands, 821 irreducible k-points): 45 s on 4 vCPUs (AMD EPYC).", "Together these used 3.2 vCPU-hours."]}}